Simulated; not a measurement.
{"formula": "TiTa2Cr", "space_group": "P4/mmm", "property": "plasma frequency and Fermi velocity", "method": {"name": "r²SCAN", "program": "The DFT code and BoltzTraP2 26.3.1", "known_error": "In our tests on 28 metals, its plasma frequencies missed the measured ones by 13% in the median and were mostly too high, most of all in the magnets Fe and FeSn, at 1.7 and 2.6 times the measured."}, "notes": ["BoltzTraP2 interpolated the bands from 396 irreducible k-points. The sums over the Fermi surface are at 300 K, without spin–orbit coupling. The plasma frequency is Drude's, unscreened. All electrons are taken to have one mean free path λ, which isn't calculated. Correlations that make electrons heavier are left out.", "These are the figures of the magnetic order that is given, and can change much with that order.", "The remaining notes are on the crystal's structure and ground state.", "r²SCAN puts the magnetic metals Cr, Fe and Co too low in energy beside many of their compounds, so one that has been made can seem unstable, most of all where that element is among its competing phases.", "r²SCAN can give a metal moments that are too large, or that the real one lacks, and can choose the wrong order."], "caution": "The crystal's structure or ground state is in some doubt; see the notes after the results.", "values": {"plasma_frequency_eV": 5.76, "rms_fermi_velocity_1e5_m_per_s": 3.99, "resistivity_times_mean_free_path_1e-16_ohm_m2": 6.25, "lowest_plasma_frequency_eV": 4.17, "highest_plasma_frequency_eV": 6.4, "resistivity_times_mean_free_path_along_best_axis_1e-16_ohm_m2": 4.92, "resistivity_times_mean_free_path_along_worst_axis_1e-16_ohm_m2": 13.5}, "structure": {"cell": {"a": 3.115, "c": 6.653}, "sites": [["Ti", "1a", 0, 0, 0], ["Ta", "2h", 0.5, 0.5, 0.2741], ["Cr", "1b", 0, 0, 0.5]], "relaxed_in": "r²SCAN", "starting_structure": "a calculated one from the Alexandria database"}, "ground_state": {"method": "r²SCAN", "program": "dft", "energy_above_hull_meV_per_atom": 107, "magnetic_order": "antiferromagnetic", "kind_of_order_is_decided_in_this_method": false}, "notes_on_the_results": {"notes": ["The plasma frequency is 6.40 eV in the ab plane and 4.17 along c, with a root mean square of 5.76. On their own k-mesh, these sums have 1.28 states per eV and atom at the Fermi level.", "The resistivity times λ is 4.92 × 10⁻¹⁶ Ω m² in the ab plane and 13.5 along c, with a harmonic mean of 6.25.", "The remaining notes are on the crystal's structure and ground state.", "The magnetic order is undecided, since the lowest states are too close to rank with confidence."]}, "run_times": {"this_property": ["r²SCAN single point with band energies, 5 runs (8 atoms, 676 k-points, spin-polarised): from 12 s (bands at 320 k-points) to 25 s (bands at 77 k-points) on 16 vCPUs, summing to 90 s.", "BoltzTraP2, band interpolation and Boltzmann transport, 3 runs (8 atoms, 20 bands): from 7 s (77 irreducible k-points) to 7 s (396 irreducible k-points) on 4 vCPUs (AMD EPYC), summing to 21 s.", "Together these used 25 vCPU-minutes."]}}